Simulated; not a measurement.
{"formula": "Ti3Ru4Ga", "space_group": "Pmmm", "property": "plasma frequency and Fermi velocity", "method": {"name": "r²SCAN", "program": "The DFT code and BoltzTraP2 26.3.1", "known_error": "In our tests on 28 metals, its plasma frequencies missed the measured ones by 13% in the median and were mostly too high, most of all in the magnets Fe and FeSn, at 1.7 and 2.6 times the measured."}, "notes": ["BoltzTraP2 interpolated the bands from 784 irreducible k-points. The sums over the Fermi surface are at 300 K, without spin–orbit coupling. The plasma frequency is Drude's, unscreened. All electrons are taken to have one mean free path λ, which isn't calculated. Correlations that make electrons heavier are left out."], "structure": {"cell": {"a": 3.068, "b": 4.282, "c": 8.616}, "sites": [["Ti", "1a", 0, 0, 0], ["Ti", "2r", 0, 0.5, 0.2573], ["Ru", "1f", 0.5, 0.5, 0], ["Ru", "1h", 0.5, 0.5, 0.5], ["Ru", "2s", 0.5, 0, 0.248], ["Ga", "1c", 0, 0, 0.5]], "relaxed_in": "r²SCAN", "starting_structure": "a calculated one from the Alexandria database"}, "values": {"plasma_frequency_eV": 4.0, "rms_fermi_velocity_1e5_m_per_s": 5.26, "resistivity_times_mean_free_path_1e-16_ohm_m2": 17.3, "lowest_plasma_frequency_eV": 3.24, "highest_plasma_frequency_eV": 4.89, "resistivity_times_mean_free_path_along_best_axis_1e-16_ohm_m2": 12.5, "resistivity_times_mean_free_path_along_worst_axis_1e-16_ohm_m2": 24.5}, "ground_state": {"method": "r²SCAN", "program": "dft", "energy_above_hull_meV_per_atom": 14, "magnetic_order": "none"}, "notes_on_the_results": {"notes": ["The plasma frequency is 4.89 eV along a, 3.70 along b and 3.24 along c, with a root mean square of 4.00. On their own k-mesh, these sums have 0.31 states per eV and atom at the Fermi level.", "The resistivity times λ is 12.5 × 10⁻¹⁶ Ω m² along a, 19.1 along b and 24.5 along c, with a harmonic mean of 17.3.", "The remaining notes are on the crystal's structure and ground state.", "The crystal lies 14 meV per atom above another structure of this formula, one built by analogy with a form of Ti₃Co₄Ga, in space group R-3m."]}, "run_times": {"this_property": ["r²SCAN single point with band energies (8 atoms, 420 k-points, bands at 120 k-points): 19 s on 4 vCPUs (AMD EPYC).", "r²SCAN single point with band energies, 4 runs (8 atoms, 420 k-points): from 10 s (bands at 320 k-points) to 14 s (bands at 784 k-points) on 16 vCPUs (AMD EPYC), summing to 46 s.", "BoltzTraP2, band interpolation and Boltzmann transport, 3 runs (8 atoms, 6 bands): from 5 s (315 irreducible k-points) to 8 s (784 irreducible k-points) on 4 vCPUs (AMD EPYC), summing to 19 s.", "Together these used 15 vCPU-minutes."]}}